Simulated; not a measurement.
{"formula": "Ni2PdGa2", "space_group": "P4/mbm", "property": "plasma frequency and Fermi velocity", "method": {"name": "r²SCAN", "program": "The DFT code and BoltzTraP2 26.3.1", "known_error": "In our tests on 28 metals, its plasma frequencies missed the measured ones by 13% in the median and were mostly too high, most of all in the magnets Fe and FeSn, at 1.7 and 2.6 times the measured."}, "notes": ["BoltzTraP2 interpolated the bands from 399 irreducible k-points. The sums over the Fermi surface are at 300 K, without spin–orbit coupling. The plasma frequency is Drude's, unscreened. All electrons are taken to have one mean free path λ, which isn't calculated. Correlations that make electrons heavier are left out."], "values": {"plasma_frequency_eV": 4.63, "rms_fermi_velocity_1e5_m_per_s": 4.59, "resistivity_times_mean_free_path_1e-16_ohm_m2": 12.2, "lowest_plasma_frequency_eV": 4.43, "highest_plasma_frequency_eV": 5.0, "resistivity_times_mean_free_path_along_best_axis_1e-16_ohm_m2": 10.2, "resistivity_times_mean_free_path_along_worst_axis_1e-16_ohm_m2": 13.6}, "structure": {"cell": {"a": 6.868, "c": 2.72}, "sites": [["Ni", "4g", 0.1394, 0.6394, 0], ["Pd", "2b", 0, 0, 0.5], ["Ga", "4h", 0.3441, 0.8441, 0.5]], "relaxed_in": "r²SCAN", "starting_structure": "a calculated one from the Alexandria database"}, "ground_state": {"method": "r²SCAN", "program": "dft", "energy_above_hull_meV_per_atom": 83, "magnetic_order": "none"}, "notes_on_the_results": {"notes": ["The plasma frequency is 4.43 eV in the ab plane and 5.00 along c, with a root mean square of 4.63. On their own k-mesh, these sums have 0.50 states per eV and atom at the Fermi level.", "The resistivity times λ is 13.6 × 10⁻¹⁶ Ω m² in the ab plane and 10.2 along c, with a harmonic mean of 12.2."]}, "run_times": {"this_property": ["r²SCAN single point with band energies (10 atoms, 350 k-points, bands at 72 k-points): 36 s on 4 vCPUs (Intel Xeon).", "r²SCAN single point with band energies, 4 runs (10 atoms, 350 k-points): from 9 s (bands at 170 k-points) to 18 s (bands at 320 k-points) on 16 vCPUs (Intel Xeon), summing to 53 s.", "BoltzTraP2, band interpolation and Boltzmann transport, 3 runs (10 atoms): from 4 s (7 bands, 170 irreducible k-points) to 5 s (7 bands, 399 irreducible k-points) on 4 vCPUs (AMD EPYC), summing to 14 s.", "Together these used 17 vCPU-minutes."]}}